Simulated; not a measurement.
{"formula": "KFeNp2S4", "space_group": "Cmcm", "property": "magnetic ordering temperature, exchange couplings and magnons", "method": {"name": "r²SCAN linear response, with a classical Monte Carlo", "program": "The DFT code and UppASD 6.0.2", "known_error": "On insulators it came within a fifth of the measured ordering temperature for 10 of 16 in our first test, but within a quarter for only 3 of 11 in a second, where it gave 0.5 to 5 times the measured one."}, "notes": ["These values belong to the calculated collinear order, which may well not be the real one, and another order would have others.", "The spins are turned slightly, with all the electrons free to relax, and the energy is mapped on E = −Σ J e·e over pairs of unit vectors, so a positive J favours parallel spins.", "The response is on a k-mesh of 48 points, with 332 empty bands and a smearing of 0.05 eV.", "The Curie–Weiss temperature is much rougher than an ordering temperature, and can have the wrong sign where couplings compete.", "For Cr, Mn, Fe and Ni, r²SCAN's couplings are about 1.1 to 1.7 times too strong (judging by Alaei et al., arXiv:2504.15764). Classical spins order too low, which partly hides that in the temperature.", "The remaining notes are on the crystal's structure and ground state.", "A partly filled 5f shell has several states in r²SCAN, and a calculation can end in one that is up to 0.1 eV per atom above the lowest, with another gap and another ranking of the magnetic orders.", "The ground state's moments on neptunium are the spins alone, without the orbital moments that spin–orbit coupling brings. The real moments on neptunium, and their order, may be quite different, or they may vanish.", "r²SCAN puts the filled 5f levels of neptunium too high and the empty ones too low, so the real gap may be much wider than r²SCAN's.", "With spin–orbit coupling a gap in r²SCAN is usually too narrow, so it needn't be nearer the real one than the gap without.", "r²SCAN can choose the wrong magnetic order, or give one to a crystal that really has none.", "r²SCAN puts the magnetic metals Cr, Fe and Co too low in energy beside many of their compounds, so this crystal's energy above the hull may be too high."], "caution": "Some of these results are doubtful; see the notes after them.", "values": {"neel_temperature_K": null}, "structure": {"cell": {"a": 4.009, "b": 13.907, "c": 13.704}, "sites": [["K", "4c", 0, 0.1092, 0.25], ["Fe", "4c", 0, 0.8442, 0.25], ["Np", "8f", 0, 0.3665, 0.0596], ["S", "4a", 0, 0, 0], ["S", "4c", 0, 0.4354, 0.25], ["S", "8f", 0, 0.2604, 0.6156]], "relaxed_in": "r²SCAN", "starting_structure": "a calculated one from the Alexandria database"}, "ground_state": {"method": "r²SCAN", "program": "dft", "energy_above_hull_meV_per_atom": 59, "magnetic_order": "antiferromagnetic"}, "notes_on_the_results": {"notes": ["Because of the f moments of Np, none of the figures below is given as a value.", "In this calculation it is an insulator, with a gap of 0.14 eV. That is judged on a k-mesh, between whose points so narrow a gap may close. Its spins are Fe 3.03 and Np 4.00 μB, with what they induce around them. Spin–orbit coupling is left out, and the functional describes the f moments of Np badly, so what follows may be far from the truth.", "The chief couplings in meV, each with the first atom's number of such neighbours and how their spins lie: Fe–Np −22.6 (4 at 3.31 Å, opposed), −4.9 (2 at 5.16 Å, parallel); Fe–Fe −19.4 (2 at 4.01 Å, parallel); Np–Np +15.7 (2 at 4.01 Å, parallel), +10.4 (1 at 4.06 Å, parallel), −1.2 (2 at 4.15 Å, opposed), +7.0 (2 at 5.70 Å, parallel). They are chosen by strength, number and nearness, and the strongest left out is Np–Np +1.6 (2 at 8.02 Å, parallel).", "All of one atom's couplings add up to: Fe +43.6, Np +109 meV. In such a sum each counts as positive where it favours this order. The model fades them out between 7 and 14 Å, and each sum is of the faded ones, though the chief couplings are given whole. In the model, parallel spins lie 65 meV per spin above this order, with the structure held.", "Cooled in UppASD, the model ends in another collinear order, 4.5 meV per spin below this order. That gain is 9.4% of the cooled state's energy. In that state the Np–Np pairs at 4.15 Å that are opposed in this order have a mean cosine of +1.00, and the Fe–Np pairs at 5.16 Å that are parallel in this order have a mean cosine of −1.00.", "In a classical Monte Carlo (UppASD) the cooled state orders at 236 K, against 381 K in mean field. That state isn't the collinear order that was calculated. The Curie–Weiss temperature is −93 K for these classical spins.", "With the same couplings, quantum spins that all had one S would have mean-field and Curie–Weiss temperatures (S + 1)/S times as large as these classical ones. But the model's moments differ in size, and if the real spins do too, no such factor holds."]}, "run_times": {"this_property": ["r²SCAN single point (32 atoms, 24 k-points, spin-polarised, light settings): 90 s on 16 vCPUs (Intel Xeon).", "r²SCAN single point with exchange couplings (32 atoms, 48 k-points, spin-polarised): 34 min on 32 vCPUs (Intel Xeon).", "UppASD, classical Heisenberg Monte Carlo temperature scan with the model's ground state (12 spins and 1,056 couplings per cell, supercells of some thousands of spins): 43 s on 16 vCPUs (AMD EPYC).", "Together these used 18 vCPU-hours."]}}